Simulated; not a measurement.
{"formula": "Sr2ZnS3", "space_group": "Pnma", "property": "refractive index and optical absorption", "method": {"name": "r²SCAN by independent particles, moved to HSE06's gap, without excitons, local fields, phonons or spin–orbit coupling", "program": "dft", "known_error": "In our tests on 54 crystals with direct gaps over 1.2 eV, it missed the refractive index measured below the gap by 3% on average, while Abbe numbers were about a quarter too high, and absorption near the edge was often only half the measured."}, "notes": ["The onsets share the error of HSE06's gap. In our tests on 150 semiconductors to which it gave 1 to 4 eV, HSE06 missed the measured gap by 0.3 eV on average, and was up to about 1 eV too narrow in ionic ones.", "The remaining notes are on the crystal's structure and ground state.", "The gap in r²SCAN is typically 20 to 30% too narrow, by our tests."], "structure": {"cell": {"a": 8.481, "b": 4.072, "c": 16.438}, "sites": [["Sr", "4c", 0.0804, 0.25, 0.2149], ["Sr", "4c", 0.2424, 0.25, 0.9579], ["Zn", "4c", 0.128, 0.25, 0.6338], ["S", "4c", 0.0061, 0.25, 0.4006], ["S", "4c", 0.1812, 0.25, 0.7737], ["S", "4c", 0.3737, 0.25, 0.5719]], "relaxed_in": "r²SCAN", "starting_structure": "a calculated one from the Materials Project"}, "values": {"refractive_index_at_long_wavelengths": 2.2, "electronic_permittivity": 4.85, "refractive_index_at_589_nm": 2.29, "refractive_index_at_589_nm_by_polarisation": {"along a": 2.28, "along b": 2.3, "along c": 2.28}, "birefringence_at_long_wavelengths": 0.018, "birefringence_at_589_nm": 0.022, "abbe_number": 19, "onset_of_direct_absorption_at_1_per_μm_eV": 3.65, "onset_above_band_gap_eV": 0.28, "onset_of_direct_absorption_at_10_per_μm_eV": 4.28, "direct_absorption_at_589_nm_per_μm": 0, "efficiency_of_an_ideal_solar_cell_0.5_μm_thick_by_direct_absorption_percent": 0.6}, "ground_state": {"method": "r²SCAN", "program": "dft", "energy_above_hull_meV_per_atom": 36, "magnetic_order": "none"}, "notes_on_the_results": {"notes": ["Every transition is moved up by 0.58 eV, which makes the least direct gap 3.37 eV, as in HSE06. That is also its band gap.", "The transition across r²SCAN's least direct gap, at Γ, is forbidden or nearly so: its Kane energy 2|p|²/m is under 0.01 eV. The first transition at that point whose mean Kane energy is 1 eV or more lies 0.26 eV higher.", "Some polarisation reaches 1 per μm at 3.64 eV, and at 3.80 eV all of them do, a spread of 0.17 eV. By axis, it is first reached at 3.64 eV along a, 3.80 eV along b and 3.64 eV along c.", "Up to 10 eV, the mean ε₂, smoothed, has a peak of 8.6 at 7.6 eV."]}, "run_times": {"this_property": ["HSE06 single point (24 atoms, 24 k-points): 21 s on 32 vCPUs (AMD EPYC).", "r²SCAN single point with independent-particle optics, 2 runs (24 atoms, 36 k-points): 34 s (1 k-point for the optics, 87 empty bands) and 13 min (145 empty bands) on 4 vCPUs (AMD EPYC).", "Together these used 64 vCPU-minutes."]}}